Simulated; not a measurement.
{"formula": "Na2SnO3", "space_group": "C2/c", "property": "electric field gradients and quadrupole couplings", "method": {"name": "r²SCAN", "program": "dft", "known_error": "In our tests on 74 crystals, 83 quadrupole couplings of various elements lay typically 10% from the measured ones, and within 25% four times in five, though small ones can be far off."}, "notes": ["The gradients are for atoms at rest. Vzz is the tensor's principal value of largest size. A coupling is the size of eQVzz/h, for the isotope's tabulated quadrupole moment Q (Stone, IAEA, INDC(NDS)-0833, 2021). A site's number counts its element's sites in the structure's order.", "Spin–orbit coupling is left out, which can move the gradients at and beside Sn. In our tests it moved some heavy elements' by next to nothing, and Bi's in Bi₂Se₃ by over half.", "The remaining notes are on the crystal's structure and ground state.", "The gap in r²SCAN is typically 20 to 30% too narrow, by our tests."], "caution": "Some of these results are doubtful; see the notes after them.", "values": {"sites": {"Na1": {"Vzz_1e21_V_per_m2": -1.87, "asymmetry": 0.16, "Vzz_axis": "towards a neighbouring O", "isotope": "23Na", "quadrupole_coupling_size_MHz": 4.7, "highest_NQR_line_MHz": 2.36}, "Na2": {"Vzz_1e21_V_per_m2": 0.76, "asymmetry": 0.02, "Vzz_axis": "at 60° to its shortest bond (to O)", "isotope": "23Na", "quadrupole_coupling_size_MHz": 1.9, "highest_NQR_line_MHz": 0.95}, "Na3": {"Vzz_1e21_V_per_m2": -1.1, "asymmetry": 0.82, "Vzz_axis": "at 40° to its shortest bond (to O)", "isotope": "23Na", "quadrupole_coupling_size_MHz": 2.78, "highest_NQR_line_MHz": 1.54}, "Sn1": {"Vzz_1e21_V_per_m2": 3.18, "asymmetry": 0.2}, "Sn2": {"Vzz_1e21_V_per_m2": 3.28, "asymmetry": 0.38}, "O1": {"Vzz_1e21_V_per_m2": -6.58, "asymmetry": 0.8, "isotope": "17O", "quadrupole_coupling_size_MHz": 4.08, "highest_NQR_line_MHz": 1.11}, "O2": {"Vzz_1e21_V_per_m2": -6.47, "asymmetry": 0.74, "isotope": "17O", "quadrupole_coupling_size_MHz": 4.01, "highest_NQR_line_MHz": 1.11}, "O3": {"Vzz_1e21_V_per_m2": -6.68, "asymmetry": 0.78, "isotope": "17O", "quadrupole_coupling_size_MHz": 4.13, "highest_NQR_line_MHz": 1.13}}}, "structure": {"cell": {"a": 5.53, "b": 9.587, "c": 11.031, "beta": 99.8}, "sites": [["Na", "4c", 0.25, 0.25, 0], ["Na", "4e", 0, 0.5853, 0.25], ["Na", "8f", 0.2369, 0.4212, 0.4998], ["Sn", "4e", 0, 0.2511, 0.25], ["Sn", "4e", 0, 0.9184, 0.25], ["O", "8f", 0.0954, 0.0847, 0.1438], ["O", "8f", 0.1472, 0.4009, 0.1431], ["O", "8f", 0.1488, 0.2304, 0.6444]], "relaxed_in": "r²SCAN", "starting_structure": "a calculated one from the Materials Cloud three-dimensional crystals database, as copied in the data set Massive Atomic Diversity"}, "ground_state": {"method": "r²SCAN", "program": "dft", "energy_above_hull_meV_per_atom": 0, "magnetic_order": "none"}, "notes_on_the_results": {"notes": ["Where the asymmetry is near 1, Vzz's sign and axis say little."]}, "run_times": {"this_property": ["r²SCAN single point with electric field gradients (24 atoms, 147 k-points): 13 s on 16 vCPUs (Intel Xeon)."]}}